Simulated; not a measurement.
{"formula": "Sb2Se3", "space_group": "C2/m", "property": "point defect", "of": {"defect": "F on Se's site", "site": ["Se", "4i", 0.1245, 0, 0.9616]}, "method": {"name": "HSE06 supercell at one k-point, with the atoms held where r²SCAN+rVV10 left them after a search in PBEsol, and corrected for its size", "program": "VASP 6.6.1, with our DFT code for the band gap and the permittivities, our DFT code for the step to the valence-band top, and pydefect 0.10.1 for the correction", "known_error": "Twenty donors' levels were 0.13 eV from measured ones on average, but the eight deeper than 0.1 eV were 0.3 off and the worst 1.2. Any check of this hybrid's levels against measurement, here or in the notes, used r²SCAN's step from the supercell's highest filled level to the valence-band top. None was repeated with the hybrid's own step, which is used here. That step is calculated in our DFT code, and is taken to be the same in VASP."}, "notes": ["Charges from +1 to −1 were calculated, in a supercell of 50 atoms whose images lie 9.9 Å apart. There, at one mean-value k-point, away from Γ, VASP relaxed 13 defect structures with PBEsol, and then, with r²SCAN+rVV10, the best at each charge that the defect held. A relaxation stops, often at its first step in the second functional, once it is predicted to gain under 4 meV more in the first or 8 meV in the second, and that gain is counted. One that runs out of steps may have up to 50 meV left. The size correction (after Kumagai and Oba) uses a static permittivity of 19 to 121 by axis. Of three sites it is on the one that is lowest at a charge of +1, by 0.02 and 0.04 eV in PBEsol. Its other charges were started only there, and on another site its levels may differ.", "Only the nearest neighbours are listed, so longer bonds may be left out.", "The remaining notes are on the crystal's structure and ground state.", "Without spin–orbit coupling, a narrow gap in r²SCAN+rVV10 of a compound of Sb, Te, Hg or Tl can be too wide as well as too narrow."], "caution": "The crystal's structure or ground state is in some doubt; see the notes after the results.", "values": {"host_band_gap_eV": 0.83, "stable_charges": [1, -1], "transition_levels": [{"charges": "+1/-1", "above_valence_band_eV": 0.7, "below_conduction_band_eV": 0.13}]}, "structure": {"cell": {"a": 14.096, "b": 4, "c": 9.913, "beta": 96.68}, "sites": [["Sb", "4i", 0.1142, 0, 0.4524], ["Sb", "4i", 0.3044, 0, 0.8632], ["Se", "4i", 0.1245, 0, 0.9616], ["Se", "4i", 0.2761, 0, 0.3452], ["Se", "4i", 0.4689, 0, 0.7088]], "relaxed_in": "r²SCAN+rVV10", "starting_structure": "a guess, made by putting other elements into another crystal's structure, and relaxing or resizing it with learned potentials"}, "ground_state": {"method": "r²SCAN+rVV10", "program": "our DFT code", "energy_above_hull_meV_per_atom": 16, "magnetic_order": "none"}, "notes_on_the_results": {"notes": ["VASP then ran HSE06 on two of the defect's structures and on the perfect cell, with the atoms held. Those are the states that were stable in r²SCAN or might become so, and the hybrid hasn't tested any other charge. The valence-band top is the perfect cell's highest level, moved by HSE06's own step from its k-point to the true top, and the gap of 0.8 eV is HSE06's by our DFT code. These values leave out spin–orbit coupling, which narrows the ground state's gap by 0.07 eV. The step from the perfect cell's highest filled level to the valence-band top is 0.30 eV, by two HSE06 runs in our DFT code on r²SCAN+rVV10's structures: the perfect supercell at its one k-point, and the crystal's own cell on a k-mesh. Having only one k-point shifts that level, usually downwards through the exact exchange, and counting the step from it cancels that error.", "As the Fermi level rises through the gap, the defect's charge goes from +1 to −1. (+1/−1) lies 0.70 eV above the valence-band top and 0.13 eV below the conduction-band bottom. It takes more than one electron at once (negative U), and there the charge 0 lies 0.13 eV higher by a hydrogen-like estimate.", "Counting from the valence-band top, the study from r²SCAN+rVV10's energies, in the same gap, has (+1/−1) at 0.64 eV.", "At a charge of +1, it has 3 Sb at 2.39 to 2.47 Å, where Se had 3 Sb at 2.76 to 2.82 Å, and lies 0.8 Å off the site. At a charge of −1, it has 2 Sb at 2.07 to 2.62 Å, where Se had 3 Sb at 2.76 to 2.82 Å (of which 1 Sb is now 3.69 Å away), and lies 1.2 Å off the site.", "The remaining notes are on the crystal's structure and ground state.", "The crystal lies 16 meV per atom above another structure of this formula, a measured one (COD 1537807) in space group Pnma, whose strongest bonds, judged by their lengths, form chains."]}, "run_times": {"this_property": ["Our DFT code, r²SCAN single point, 2 runs (10 atoms): 9 s (40 k-points) and 14 s (144 k-points) on 4 vCPUs (AMD EPYC).", "Our DFT code, r²SCAN single point with band energies (10 atoms, 96 k-points, bands at 141 k-points): 16 s on 16 vCPUs (AMD EPYC).", "Our DFT code, r²SCAN single point with band energies, 4 runs (10 atoms): from 12 s (96 k-points, bands at 10 k-points) to 18 s (96 k-points, bands at 39 k-points) on 4 vCPUs (AMD EPYC), summing to 61 s.", "Our DFT code, HSE06 single point with band energies (10 atoms, 60 k-points, bands at 7 k-points): 3.3 min on 16 vCPUs (AMD EPYC).", "Our DFT code, r²SCAN DFPT Γ-point phonons, permittivity and Born charges with their ground state (10 atoms, 144 k-points, further k-points of its own for the field's response): 2.8 min on 16 vCPUs (AMD EPYC).", "pydefect, finite-size charge corrections, 14 runs: 2 to 3 s each on 4 vCPUs, summing to 33 s.", "Our DFT code, HSE06 single point of the perfect supercell for the step to the valence-band top (50 atoms, 1 k-point): 47 s on 16 vCPUs (Intel Xeon).", "Our DFT code, HSE06 single point with band edges for the step to the valence-band top (10 atoms, 84 k-points): 28 s on 16 vCPUs (Intel Xeon).", "Its runs, timed or not, include those on the perfect crystal, and the semilocal search for the defect's structures."]}}